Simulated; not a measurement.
{"formula": "Ag9GaS6", "space_group": "P1", "property": "electric field gradients and quadrupole couplings", "method": {"name": "r²SCAN", "program": "dft", "known_error": "In our tests on 74 crystals, 83 quadrupole couplings of various elements lay typically 10% from the measured ones, and within 25% four times in five, though small ones can be far off."}, "notes": ["The gradients are for atoms at rest. Vzz is the tensor's principal value of largest size. A coupling is the size of eQVzz/h, for the isotope's tabulated quadrupole moment Q (Stone, IAEA, INDC(NDS)-0833, 2021). A site's number counts its element's sites in the structure's order.", "The remaining notes are on the crystal's structure and ground state.", "r²SCAN puts Cu's and Ag's filled d levels too high, so such a compound's gap is typically 0.6 to 1.1 eV too narrow, and can close."], "caution": "Some of these results are doubtful; see the notes after them.", "structure": {"cell": {"a": 7.569, "b": 7.614, "c": 7.651, "alpha": 89.96, "beta": 60.43, "gamma": 60.32}, "sites": [["Ag", "1a", 0, 0, 0], ["Ag", "1a", 0.0283, 0.1967, 0.6112], ["Ag", "1a", 0.2842, 0.7417, 0.5503], ["Ag", "1a", 0.3285, 0.9634, 0.1316], ["Ag", "1a", 0.4809, 0.5061, 0.0033], ["Ag", "1a", 0.5205, 0.9855, 0.5415], ["Ag", "1a", 0.6091, 0.344, 0.5738], ["Ag", "1a", 0.6783, 0.0521, 0.8531], ["Ag", "1a", 0.9305, 0.6208, 0.5372], ["Ga", "1a", 0.9487, 0.5071, 0.0472], ["S", "1a", 0.1801, 0.3894, 0.6857], ["S", "1a", 0.2066, 0.3651, 0.154], ["S", "1a", 0.4657, 0.7339, 0.7658], ["S", "1a", 0.6931, 0.3978, 0.1918], ["S", "1a", 0.7125, 0.8688, 0.1458], ["S", "1a", 0.9751, 0.9537, 0.4579]], "relaxed_in": "r²SCAN", "starting_structure": "a guess, made by putting other elements into another crystal's structure, and relaxing or resizing it with learned potentials"}, "values": {"sites": {"Ag1": {"Vzz_1e21_V_per_m2": 13.5, "asymmetry": 0.26}, "Ag2": {"Vzz_1e21_V_per_m2": -13.6, "asymmetry": 0.18}, "Ag3": {"Vzz_1e21_V_per_m2": 8.99, "asymmetry": 0.78}, "Ag4": {"Vzz_1e21_V_per_m2": -2.91, "asymmetry": 0.49}, "Ag5": {"Vzz_1e21_V_per_m2": 14.4, "asymmetry": 0.19}, "Ag6": {"Vzz_1e21_V_per_m2": 9.6, "asymmetry": 0.22}, "Ag7": {"Vzz_1e21_V_per_m2": -4.12, "asymmetry": 0.54}, "Ag8": {"Vzz_1e21_V_per_m2": 10.0, "asymmetry": 0.54}, "Ag9": {"Vzz_1e21_V_per_m2": 4.11, "asymmetry": 0.23}, "Ga": {"Vzz_1e21_V_per_m2": 2.07, "asymmetry": 0.56, "Vzz_axis": "at 57° to its shortest bond (to S)", "isotope": "69Ga", "quadrupole_coupling_size_MHz": 8.54, "highest_NQR_line_MHz": 4.49}, "S1": {"Vzz_1e21_V_per_m2": 2.62, "asymmetry": 0.89, "isotope": "33S", "quadrupole_coupling_size_MHz": 4.4, "highest_NQR_line_MHz": 2.48}, "S2": {"Vzz_1e21_V_per_m2": 4.35, "asymmetry": 0.36, "isotope": "33S", "quadrupole_coupling_size_MHz": 7.29, "highest_NQR_line_MHz": 3.72}, "S3": {"Vzz_1e21_V_per_m2": 1.2, "asymmetry": 0.89, "isotope": "33S", "quadrupole_coupling_size_MHz": 2.02, "highest_NQR_line_MHz": 1.13}, "S4": {"Vzz_1e21_V_per_m2": -2.49, "asymmetry": 0.84, "isotope": "33S", "quadrupole_coupling_size_MHz": 4.18, "highest_NQR_line_MHz": 2.32}, "S5": {"Vzz_1e21_V_per_m2": 4.31, "asymmetry": 0.44, "isotope": "33S", "quadrupole_coupling_size_MHz": 7.23, "highest_NQR_line_MHz": 3.73}, "S6": {"Vzz_1e21_V_per_m2": -2.26, "asymmetry": 0.26, "isotope": "33S", "quadrupole_coupling_size_MHz": 3.79, "highest_NQR_line_MHz": 1.92}}}, "ground_state": {"method": "r²SCAN", "program": "dft", "energy_above_hull_meV_per_atom": 0, "magnetic_order": "none"}, "notes_on_the_results": {"notes": ["By Löwdin's projections, Ga's p orbital along the axis of Vzz holds 0.59 electrons, and the two across it 0.60 each on average. These counts move charge from anions to cations, so they compare only between sites with like neighbours, and to about 0.03 electron. In our tests an imbalance of under 0.2 electron followed the gradient poorly.", "Where the asymmetry is near 1, Vzz's sign and axis say little."]}, "run_times": {"this_property": ["r²SCAN single point with electric field gradients (16 atoms, 5×5×5 k-mesh): 19 s on 16 vCPUs (AMD EPYC).", "r²SCAN single point (16 atoms, 5×5×5 k-mesh): 36 s on 16 vCPUs (AMD EPYC).", "Together these used 15 vCPU-minutes."]}}